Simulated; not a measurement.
{"step": "HCHO* → HCO* + H*", "face": "CoAl(110)", "about": "Part of a network of reactions for the thermal atomic layer deposition of CoAl on itself. The slab was cut from the crystal at rev-vdW-DF2's lattice (a = 2.839 Å), and is 6.2 Å thick, with its lowest 50% of atoms held and Al and Co outermost. It's the face that NiAl and RhAl have lowest in rev-vdW-DF2, and its surface energy is 5% above that of CoAl's own lowest, (210), at the middle of the film's range of chemical potentials. In rev-vdW-DF2's tests of this slab with Cl, CO and an adatom, a finer k-mesh than the energies' moved an energy of adsorption by up to 0.02 eV (0.8%), a wider cell (where the site was the same) by 0.006 eV (0.3%), and more held layers by 0.04 eV (1.9%), where the percentages are of those energies' mean size. The clean slab has no moment in rev-vdW-DF2, but r²SCAN+rVV10 has a magnetic state that is 41 meV an atom lower, which isn't used.", "method": "Plane-wave PAW DFT in our DFT code. rev-vdW-DF2 made the structures and vibrations, from starts that learned potentials proposed, and r²SCAN+rVV10, optB88-vdW and RPBE are single points on those structures. optB88-vdW is close kin to rev-vdW-DF2, so their agreement shows little, and RPBE has no dispersion, so it binds large fragments too weakly. A star marks what is adsorbed. Each fragment is alone in its cell on a clean face, where a film that grows is crowded and rough. Energies are electronic, with no zero-point energy unless they say so. The slab is Al32Co32, with its lowest 32 atoms held, in a cell of 0.91 nm² by 22.5 Å, with a dipole correction. Its k-mesh is 2×2 shifted for structures and 3×3 shifted for energies, which are extrapolated from a Gaussian smearing of 0.2 eV. Each energy had a search for lower electronic states. rev-vdW-DF2's also tested for a magnet, and the other methods have spin only where it found one. Wavenumbers are with the slab held still, so by the reduced mass the stretch of a bond to one of its atoms is too low, by up to about half where that atom is much the lighter. Reactants and products are each at their lowest found, and apart, from runs that aren't among those timed here. Free molecules and solids were relaxed in rev-vdW-DF2 too, in cells and meshes of their own, and each method has one cutoff for them and the slab. Atoms count as bonded within 1.22 times the sum of their covalent radii plus 0.1 Å, and hollows of different stacking aren't told apart.", "search": "The learned potential PET-MAD began 18 scans and 40 guesses with the bonds half made, and refined the lowest, which it also tried at 24 other places. Another learned potential climbed from 32 copies of the lowest tops. DFT tried 1 of the lowest paths, and a lower one may exist. Moves between sites and conformers are taken to be faster than the step. One calculator jumped between all these structures, which is the likely cause of any warning on its trajectory's energy.", "known_errors": ["Against 15 barriers of small molecules on Ru, Rh, Ir and NiAl, derived from measurements (three are those of functionals that match molecular beams, one of them RPBE), the mean absolute error was 0.41 eV (46% of the mean size) in rev-vdW-DF2, 0.50 (55%) in r²SCAN+rVV10, 0.35 (39%) in optB88-vdW and 0.16 (18%) in RPBE. On average rev-vdW-DF2 put the 7 from the gas 0.56 eV (77%) too low, the 5 splittings on the surface 0.29 eV (31%) too low and the 3 recombinations 0.28 eV (22%) too high. In rev-vdW-DF2, 29 differences between them of over 0.2 eV (0.87 on average) were 58% off, and 86% had the right sign. So rev-vdW-DF2 missed our pass mark (0.2 eV and 25%, with differences under 50% off and 85% right in sign). RPBE met it. Trends between faces are barely tested. No measured case had a halogen, a precursor or a large ligand, or was on Mo or a silicide.", "A random 162 steps were searched again on PET-MAD alone, about three times as hard and from another seed. In rev-vdW-DF2 its top was over 0.1 eV lower (about 14% of a typical barrier) in 24, and that much higher in 11. Only 10 of the lower ones were converged saddles that lead to the products, and those were at most 0.5 eV lower.", "As a test of the program alone, VASP made r²SCAN+rVV10 single points on the same structures for 1099 steps of smaller fragments without spin. Its barriers differed from our DFT code's by a mean 0.004 eV (0.6% of their mean size), and by at most 0.03."], "outcome": "The top is a saddle that was converged on DFT's forces, with a negative curvature along its mode. DFT relaxations from its two sides gave the structures before and after it. Those could stop at 0.05 eV/Å, so either may be a shelf and no true minimum.", "top_above_the_reactants_eV": {"rev-vdW-DF2": 0.07, "r²SCAN+rVV10": 0.07, "optB88-vdW": 0.09, "RPBE": 0.08, "range": "0.02 eV, of values near zero (0.02 eV without RPBE)"}, "top_above_the_free_molecule_eV": {"rev-vdW-DF2": -1.67, "r²SCAN+rVV10": -2.03, "optB88-vdW": -1.55, "RPBE": -0.82, "range": "1.21 eV, 80% of their mean size (0.48 eV without RPBE)", "signs": "agree"}, "reaction_energy_eV": {"rev-vdW-DF2": -0.49, "r²SCAN+rVV10": -0.49, "optB88-vdW": -0.48, "RPBE": -0.48, "range": "0.01 eV, 2% of their mean size (0.01 eV without RPBE)", "signs": "agree"}, "rates": {"about": "By transition-state theory, at kT/h over the highest in free energy of the top and the two sides, with no tunnelling, diffusion or count of equivalent paths. Where two fragments meet, a constant is per site, and is to be multiplied by both coverages. The adsorbate's atoms vibrate harmonically on a rigid slab, with imaginary modes and those under 50 cm⁻¹ raised to that, which understates the entropy of what is loosely bound.", "°C": [200, 300, 400], "forward": {"rev-vdW-DF2_zero_point_change_to_the_top_eV": -0.09, "rev-vdW-DF2_prefactor_over_the_top_at_300_°C_per_s": "1.0e+13", "log10_rate_constant_per_s": {"rev-vdW-DF2": [13.0, 13.1, 13.1], "r²SCAN+rVV10": [13.0, 13.1, 13.1], "optB88-vdW": [12.9, 13.0, 13.1], "RPBE": [13.0, 13.1, 13.1], "range": [0.1, 0.1, 0.0], "range_without_RPBE": [0.1, 0.1, 0.0]}}, "backward": {"rev-vdW-DF2_zero_point_change_to_the_top_eV": 0.02, "rev-vdW-DF2_prefactor_over_the_top_at_300_°C_per_s": "5.3e+12", "log10_rate_constant_per_s": {"rev-vdW-DF2": [6.4, 7.6, 8.4], "r²SCAN+rVV10": [6.4, 7.6, 8.4], "optB88-vdW": [6.4, 7.6, 8.3], "RPBE": [6.6, 7.7, 8.4], "range": [0.2, 0.1, 0.1], "range_without_RPBE": [0.0, 0.0, 0.1]}}, "from_the_gas": {"about": "Of an ideal gas that is trapped at every collision, and then either leaves or takes this step, on 15 sites a nm².", "collisions_per_site_and_s_at_10_Pa": [15000.0, 13000.0, 12000.0], "log10_chance_per_collision": {"rev-vdW-DF2": [0.0, 0.0, 0.0], "r²SCAN+rVV10": [0.0, 0.0, 0.0], "optB88-vdW": [0.0, 0.0, 0.0], "RPBE": [0.0, 0.0, 0.0], "range": [0.0, 0.0, 0.0], "range_without_RPBE": [0.0, 0.0, 0.0]}}}, "in_rev-vdW-DF2": {"apart": {"HCHO*": "C to 1 Al and 2 Co; H to 1 Co; O to 1 Al and 1 Co", "HCO*": "C to 2 Al and 2 Co; O to 1 Al and 1 Co", "H*": "H to 2 Co"}, "along_the_path": {"before": {"eV_against_the_top_on_the_structures_mesh": -0.07, "parting_C1–H3_Å": 1.23, "bonded": "C to 1 Al and 2 Co; H to 1 Co; O to 1 Al and 1 Co"}, "top": {"eV_against_the_top_on_the_structures_mesh": 0.0, "parting_C1–H3_Å": 1.54, "bonded": "C to 1 Al and 2 Co; H to 1 Co; O to 1 Al and 1 Co"}, "after": {"eV_against_the_top_on_the_structures_mesh": -0.43, "parting_C1–H3_Å": 2.7, "bonded": "C to 1 Al and 2 Co; H to 2 Co; O to 1 Al and 1 Co"}}, "at_the_top": {"bonds_to_the_slab_Å": {"C1–Co(s)": [1.92, 2.02], "C1–Al(s)": [2.46], "H3–Co(s)": [1.52], "O4–Al(s)": [1.91], "O4–Co(s)": [2.04]}, "own_bonds_Å": {"C1–H2": 1.1, "C1–O4": 1.37}, "bader_charge_e": -1.1, "bader_charges_e": {"C1": 0.13, "H2": 0.06, "H3": -0.08, "O4": -1.21}, "work_function_eV": {"clean": 5.0, "with_it": 4.75}, "d_band_centre_of_the_bonded_atoms_when_clean_eV": -0.72, "largest_move_of_a_slab_atom_Å": 0.19, "wavenumbers_cm-1": "645i 254 258 363 394 569 588 919 1046 1243 1877 2937", "structure_Å": "C1 0.00 0.00 1.34; H2 0.55 -0.31 2.25; H3 -1.17 -1.00 1.37; O4 -0.52 1.26 1.47; Al(s) 1.73 -1.06 -0.05; Co(s) 0.78 1.18 -0.10; Co(s) -0.76 -1.02 -0.10; Al(s) -1.78 1.43 0.05"}}, "notes": ["No barrier was sought between the gas and its adsorbed state."], "run_times": ["a search for a fragment's poses with the learned potential PET-MAD (68 atoms): 158 s on 16 vCPUs (AMD EPYC).", "a search for a step's saddles with the learned potential PET-MAD (68 atoms): 574 s on 16 vCPUs (AMD EPYC).", "rev-vdW-DF2 search for a saddle and its ends in our DFT code, with the learned potential PET-MAD choosing the steps (68 atoms): 287 s on 16 vCPUs (AMD EPYC).", "rev-vdW-DF2 relaxation of a slab in our DFT code (64 atoms): 17 s on 16 vCPUs (AMD EPYC).", "rev-vdW-DF2 single point on a slab in our DFT code, with a search for lower electronic states, 3 runs (64 to 68 atoms): 11 to 423 s each on 16 vCPUs (AMD EPYC).", "r²SCAN+rVV10 single point on a slab in our DFT code, with a search for lower electronic states, 2 runs (64 to 68 atoms): 62 to 122 s each on 16 vCPUs (AMD EPYC).", "optB88-vdW single point on a slab in our DFT code, with a search for lower electronic states, 2 runs (64 to 68 atoms): 23 to 55 s each on 16 vCPUs (AMD EPYC).", "RPBE single point on a slab in our DFT code, with a search for lower electronic states, 2 runs (64 to 68 atoms): 15 to 32 s each on 16 vCPUs (AMD EPYC).", "searches for saddles and their ends with a learned potential, and not DFT (68 atoms): 20 s on one shared H100.", "rev-vdW-DF2 force constants of an adsorbate by finite differences in our DFT code (68 atoms): 316 s on 16 vCPUs (AMD EPYC)."]}